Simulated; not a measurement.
{"formula": "TlCr5Se8", "space_group": "C2/m", "property": "the band gap in the modified Becke–Johnson potential, a semilocal stand-in for a hybrid", "method": {"name": "the mBJ potential, starting from the crystal as relaxed in r²SCAN", "program": "VASP 6.6.1", "run_in": "mBJ", "in_general": "Tran and Blaha's potential (2009) is made for gaps. It is self-consistent on the ground state's structure and magnetic order, without spin–orbit coupling. In our tests against measured gaps, it erred by 0.2 eV without bias for 29 common s–p semiconductors, where r²SCAN was 0.55 too low. mBJ averaged 0.7 too low for wide-gap insulators, 0.4 for empty d shells and 1.3 for copper(I). Open d shells can be far off. VASP gives the potential and its levels, and our own scripts find the band edges.", "caveats": ["The authors of mBJ fitted its two parameters to the measured band gaps of 23 solids, and this crystal may have been among them."]}, "values": {"band_gap_in_mBJ_in_eV": 1.11, "excess_of_the_least_direct_gap_over_the_band_gap_in_mBJ_in_eV": 0.16}, "structure": {"cell": {"a": 18.949, "b": 3.665, "c": 9.089, "beta": 105.32}, "sites": [["Tl", "2a", 0, 0, 0], ["Cr", "2d", 0, 0.5, 0.5], ["Cr", "4i", 0.1578, 0, 0.4743], ["Cr", "4i", 0.2044, 0, 0.8343], ["Se", "4i", 0.0761, 0, 0.6515], ["Se", "4i", 0.2619, 0, 0.3441], ["Se", "4i", 0.3299, 0, 0.0109], ["Se", "4i", 0.4164, 0, 0.6775]], "relaxed_in": "r²SCAN", "starting_structure": "a measured one from the Crystallography Open Database"}, "notes_on_the_results": {"notes": ["Band gap in mBJ, by VASP, on the structure and in the magnetic order that r²SCAN gave: 1.11 eV, from the top of the valence bands at a point near k = (0.5, 0, 0.25) in the majority spin to the bottom of the conduction bands at the zone-boundary point k = (0.5, 0.5, −0.5) in the other. The least direct gap within one spin is 1.27 eV, at a point near k = (0, 0.16, 0). Here k is in the reciprocal axes of the conventional cell.", "The potential's strength c, which follows from the cell's mean of |∇ρ|/ρ, is 1.25. Becke and Johnson's own potential has c = 1.", "Band gap in r²SCAN itself, by our DFT code in the ground state: 0.42 eV, indirect, from the zone-boundary point k = (1, 0, −0.5) to a point near k = (1, 0.47, −0.5).", "Moments within atomic spheres in mBJ: Cr 2.70 μB (r²SCAN has 2.93)."]}, "run_times": {"this_calculation": ["VASP, mBJ ground state and band-edge search, including its r²SCAN start (14 atoms, 80 k-points, spin-polarised): 15 min on 16 vCPUs (Intel Xeon)."]}}